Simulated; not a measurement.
{"formula": "Mg3(BO3)F3", "space_group": "P6_3/m", "property": "point defect", "of": {"defect": "Cl on O's site"}, "method": {"name": "r²SCAN supercell at one k-point, searched from several starting structures in PBEsol, relaxed in VASP, given its energies by single points in our DFT code, corrected for its size, and set against HSE06's band edges", "program": "VASP 6.6.1 for the supercells' structures, with our DFT code for their energies, our DFT code for the band edges and the permittivity, and pydefect 0.10.1 for the correction", "known_error": "Twenty donors' levels were 0.15 eV from measured ones on average, but the seven deeper than 0.1 eV were 0.4 off and the worst 1.4; formation energies were 0.5 eV off for Schottky and Frenkel pairs, nearly all in halides, and a like calculation of neutral oxygen vacancies was 0.8 eV off. All those tests but the oxygen vacancies' had VASP's energies for the supercells, and not our DFT code's. The cells weren't relaxed again in our DFT code, which would usually change the energies only slightly. A capture's relaxation and emission peak are more sensitive to that."}, "notes": ["Charges from +1 to −1 were calculated, in a supercell of 120 atoms whose images lie 10.8 Å apart. There, at one mean-value k-point, away from Γ, VASP relaxed ten defect structures with PBEsol, and then, with r²SCAN, the best at each charge that the defect held. A relaxation stops, often at its first step in the second functional, once it is predicted to gain under 4 meV more in the first or 8 meV in the second, and that gain is counted. One that runs out of steps may have up to 50 meV left. The size correction (after Kumagai and Oba) uses a static permittivity of 5.3 to 5.6 by axis.", "The remaining notes are on the crystal's structure and ground state.", "The gap in r²SCAN is typically 20 to 30% too narrow, by our tests."], "caution": "Some of these results are doubtful; see the notes after them.", "structure": {"cell": {"a": 8.806, "c": 3.088}, "sites": [["Mg", "6h", 0.367, 0.0299, 0.25], ["B", "2c", "1/3", "2/3", 0.25], ["O", "6h", 0.1545, 0.6042, 0.25], ["F", "6h", 0.3, 0.2101, 0.25]], "relaxed_in": "r²SCAN", "starting_structure": "a calculated one from the Materials Project"}, "values": {"host_band_gap_eV": 7.59, "stable_charges": [1, -1], "transition_levels": [{"charges": "+1/-1", "above_valence_band_eV": 5.49, "below_conduction_band_eV": 2.1}], "formation_energy_with_fermi_level_at_valence_band_top_eV": {"+1": -1.39, "0": 4.29, "-1": 9.58}, "formation_energy_with_fermi_level_in_mid_gap_eV": 2.41, "growth_for_these_energies": {"favours_the_defect": "most", "chemical_potentials_from_elements_at_0_K_eV": {"Cl": -2.67, "O": -4.78}, "in_equilibrium_with": ["solid MgF₂ from the Materials Project", "solid B₆O from the Materials Project", "solid MgCl₂ from the Materials Project", "solid MgO from the Materials Project"]}, "capture_of_a_carrier": {"charge_before": -1, "captures": "hole", "zero_phonon_line_eV": 5.29, "relaxation_energy_eV": 2.23, "mean_phonon_energy_meV": 100, "huang_rhys_factor": 22.2, "classical_barrier_to_nonradiative_capture_eV": 1.05, "emission_peak_if_radiative_eV": 3.06, "emission_width_at_300_K_eV": 1.14}}, "ground_state": {"method": "r²SCAN", "program": "our DFT code", "energy_above_hull_meV_per_atom": 0, "magnetic_order": "none"}, "notes_on_the_results": {"notes": ["Aligned by the mean electrostatic potential, HSE06's valence-band top lies 0.94 eV below r²SCAN's, and its conduction-band bottom 0.24 eV above r²SCAN's, whose gap is 6.41 eV with the supercell's settings. Unless it is said below, a deep level stays put while those edges move, so its depth changes by that edge's shift.", "The formation energies and levels are from single points in our DFT code with r²SCAN, at the same k-point, on the structures that VASP relaxed: the perfect cell's and the defect's at charges of +1, 0 and −1. The elements' energies are our DFT code's too, as the chemical potentials are. The structures, the spins, the orbitals that decide which states count and the relaxation that follows a capture are VASP's. So are r²SCAN's own gap and band edges above, and the energy by which the perfect crystal traps a carrier, which therefore compares only roughly with the energies here.", "The level (+1/−1) takes more than one electron at once (negative U), and there the charge 0 lies 0.20 eV higher.", "At a charge of +1, it has 1 B at 1.84 Å and 3 Mg at 2.36 to 2.39 Å, where O had 1 B at 1.38 Å and 3 Mg at 2.10 Å. At a charge of −1, it has 1 B at 2.10 Å and 3 Mg at 2.29 to 2.37 Å, where O had 1 B at 1.38 Å and 3 Mg at 2.10 Å, and one B atom has moved 0.9 Å away from the defect's site.", "At a charge of −1 the defect can capture a hole from the valence-band top, which frees 5.29 eV. The atoms then move, by 1.9 amu^½ Å in mass-weighted distance, and give 2.23 eV to phonons, so the emission peaks at 3.06 eV. Of that relaxation, 0.42 eV is the correction for the cell's size, mostly for the ions' polarisation beyond it. The motion and its forces are only those within the cell. By the forces that set off that motion, the phonons' mean energy is 100 meV, and so the Huang–Rhys factor is 22. That makes the band 1.11 eV wide at half its height in the cold, and 1.14 eV at 300 K. The two states' parabolas cross 1.0 eV up, which is the classical barrier to capture without light. Any error in HSE06's gap passes into these energies. This capture is at the level (0/−1), 5.29 eV above the valence-band top and 2.30 eV below the conduction-band bottom. That isn't among the levels above, since the state at a charge of 0 misses being stable by 0.20 eV where it comes nearest. In that state, with one unpaired electron and 43% of the atoms' spin on one B, it has 1 B at 1.95 Å and 3 Mg at 2.31 to 2.35 Å, where O had 1 B at 1.38 Å and 3 Mg at 2.10 Å. Stiff modes rule the phonons' mean energy, so the Huang–Rhys factor is a lower bound. The hole is taken from its band's edge, though by this method it first traps itself in this crystal, by 1.33 eV, which would lower the zero-phonon line by as much. In our tests in GaN, this method's emission peaks were 0.15 to 0.9 eV too low.", "Cl₂, F₂ and O₂ are taken as no richer than at 1000 K and 1 bar, and all else is at 0 K. With the Fermi level less than 1.39 eV above the valence-band top its energy is below zero, so it would form until it had pushed the Fermi level back. The supercell's shape and volume were held, and the strain around this Cl reaches its images, so the formation energies may be too high or too low.", "Only the nearest neighbours are listed, so longer bonds may be left out. HSE06 often makes so wide a gap too narrow, by a few tenths of an eV or, in the widest, by over 2 eV, so levels may lie further from one edge or both than is given, and one just inside the true gap may be missed. The edges' error also passes into the formation energies of charged states, and of those with a shallow or localised carrier."]}, "run_times": {"this_property": ["Our DFT code, r²SCAN single point (20 atoms, 72 k-points): 12 s on 4 vCPUs (Intel Xeon).", "Our DFT code, HSE06 single point with band energies (20 atoms, 54 k-points, bands at 1 k-point): 32 s on 16 vCPUs (AMD EPYC).", "Our DFT code, r²SCAN single point with band energies (20 atoms, 160 k-points, bands at 4 k-points): 13 s on 4 vCPUs (Intel Xeon).", "Our DFT code, r²SCAN DFPT Γ-point phonons, permittivity and Born charges with their ground state (20 atoms, 72 k-points, further k-points of its own for the field's response): 29 s on 16 vCPUs (AMD EPYC).", "pydefect, finite-size charge corrections, 10 runs: 3 s each on 4 vCPUs (AMD EPYC), summing to 30 s.", "Our DFT code, r²SCAN single point, 4 runs (120 atoms, 1 k-point): from 40 s (charged cell) to 2.2 min (spin-polarised) on 4 vCPUs (Intel Xeon), summing to 4.6 min.", "Its runs, timed or not, include those on the perfect crystal, and any on an element, but not those behind its hull of competing phases."]}}